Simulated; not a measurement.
{"formula": "LaY2Cu2", "space_group": "P4/mbm", "property": "relaxed structure and formation energy", "method": {"name": "r²SCAN", "program": "dft", "known_error": "On alloys and other crystals with few anions or none in our tests, it missed measured formation enthalpies by 0.05 eV per atom and volumes by 1.5% on average. Its competing phases and elements may have used any of our builds. Put on one zero, their energies agreed within 0.13 meV per atom in nine of ten, but about one magnetic run in fifty ended in another state."}, "notes": ["DFT took every step of the relaxation. No distortion of lower symmetry was looked for, except any that an order of spins or orbitals brings, so the crystal may be unstable against one.", "The hull is built from a list of measured and predicted phases of these elements, in the same method. Most of those were relaxed by a learned potential and then loosely by DFT, which in a few left the potential's cell as it was.", "In our tests the cohesive energies of 22 transition metals missed by 0.4 eV per atom on average, and a compound carries its elements' errors in proportion.", "The states at the Fermi level are averaged over about 0.1 eV.", "The formation energy is relative to double hcp La, hcp Y (ferromagnetic in r²SCAN, unlike the real metal; the moments lower that metal by about 40 meV per Y atom) and fcc Cu.", "Our list of phases has no other structure of this formula, so none was compared."], "caution": "Some of these results are doubtful; see the notes after them.", "structure": {"cell": {"a": 7.888, "c": 3.921}, "sites": [["La", "2a", 0, 0, 0], ["Y", "4h", 0.1614, 0.6614, 0.5], ["Cu", "4g", 0.3831, 0.8831, 0]], "relaxed_in": "r²SCAN", "before_relaxation": {"source": "a calculated one from the Alexandria database", "space_group": "P4/mbm", "cell": {"a": 8.004, "c": 3.842}, "sites": [["La", "2a", 0, 0, 0], ["Y", "4h", 0.1624, 0.6624, 0.5], ["Cu", "4g", 0.3811, 0.8811, 0]]}}, "values": {"formation_energy_eV_per_atom": -0.097, "energy_above_hull_meV_per_atom": 97, "cohesive_energy_eV_per_atom": 4.09, "band_gap_eV": 0.0, "states_at_fermi_level_per_eV_per_atom": 1.2, "unenhanced_sommerfeld_coefficient_mJ_per_K2_per_mol_of_atoms": 2.84, "density_g_per_cm3": 6.04, "volume_Å3_per_atom": 24.4, "magnetic_order": "none", "dimensions_of_bonding": 3, "is_polar": false, "nearest_neighbours_Å": {"Cu–Cu": 2.61, "Y–Cu": 2.96, "La–Cu": 3.16}, "neighbours": {"La": "4 Cu at 3.16 Å, 8 Y at 3.55 Å and 2 La at 3.92 Å", "Y": "6 Cu (4 at 2.96 and 2 at 3.16 Å), 4 La at 3.55 Å and 1 Y at 3.60 Å", "Cu": "1 Cu at 2.61 Å, 6 Y (4 at 2.96 and 2 at 3.16 Å) and 2 La at 3.16 Å"}, "lowest_mixture_of_other_formulas": [{"formula": "YCu", "space_group": "Pnma", "share_of_atoms": 0.8, "formation_energy_eV_per_atom": -0.242, "structure_is_from": "the Materials Project"}, {"formula": "La", "share_of_atoms": 0.2}], "energy_above_that_mixture_meV_per_atom": 97, "lower_form_from_a_second_start": {"space_group": "P4/mbm", "cell": {"a": 7.203, "c": 4.722}, "sites": [["La", "2a", 0, 0, 0], ["Y", "4h", 0.1658, 0.6658, 0.5], ["Cu", "4g", 0.3819, 0.8819, 0]]}}, "notes_on_the_results": {"notes": ["In a separate calculation of its elastic constants at 0 K, a strain lowered the structure's energy, so it came out mechanically unstable. These values are for it undistorted.", "Started from a learned potential's guess instead, DFT relaxes the crystal into another form, with space group P4/mbm and 24.50 Å³ per atom, which is 30 meV per atom lower, and which the energy above the hull doesn't count.", "Neighbours in that form: La has 4 Cu at 2.88 Å and 8 Y at 3.58 Å [cuboctahedron]. Y has 6 Cu (4 at 3.14 and 2 at 3.23 Å), 5 Y (1 at 3.38 and 4 at 3.80 Å) and 4 La at 3.58 Å. Cu has 1 Cu at 2.41 Å, 2 La at 2.88 Å and 6 Y (4 at 3.14 and 2 at 3.23 Å).", "The other values and the later notes are of the crystal, and not of that form.", "No lower state came from starting with parallel or opposed spins."]}, "run_times": {"relaxation_and_ground_state": ["The learned potential PET-MAD, first guess at the structure, which DFT may not use (10 atoms): 12 s on 4 vCPUs (AMD EPYC).", "r²SCAN single point, 21 runs: from 9 s (10 atoms, 128 k-points, light settings) to 55 s (10 atoms, 128 k-points, spin-polarised, light settings) on 4 vCPUs, summing to 8.4 min.", "r²SCAN single point, 11 runs (spin-polarised, light settings): from 8 s (10 atoms, 160 k-points) to 27 s (20 atoms, 80 k-points) on 16 vCPUs (AMD EPYC), summing to 3.5 min.", "r²SCAN relaxation, 4 runs (10 atoms): from 9 s (160 k-points, 5 steps) to 11 s (72 k-points, spin-polarised, 4 steps) on 16 vCPUs (AMD EPYC), summing to 39 s.", "r²SCAN single point with band energies (10 atoms, 180 k-points, bands at 109 k-points): 8 s on 16 vCPUs (AMD EPYC).", "Together these used 1.7 vCPU-hours."]}}